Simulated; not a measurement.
{"title": "Selective deposition: Hf(NMe₂)₄ [tetrakis(dimethylamido)hafnium] on a layer of the inhibitor triazole [1,2,4-triazole] on amorphous Si₃N₄ with 4.3 NH₂ and 4.3 NH per nm²", "layer": {"each_molecule_binds_by": "triazole + NH₂* → C₂H₂N₃* + NH₃", "molecules_in_the_full_cell": 4, "molecules_per_nm2": 3.4, "note": "The layer is taken as given here, whether or not it would form and last at a process's temperature."}, "notation": "A star marks what is bound to the surface, and an inhibitor's group is written as its formula in square brackets.", "series": [{"series": "Selective deposition: Hf(NMe₂)₄ [tetrakis(dimethylamido)hafnium] on a layer of triazole [1,2,4-triazole] on each surface", "what_changes": "the surface"}, {"series": "Selective deposition: each precursor on a layer of triazole [1,2,4-triazole] on amorphous Si₃N₄ with 4.3 NH₂ and 4.3 NH per nm²", "what_changes": "the precursor"}, {"series": "Selective deposition: Hf(NMe₂)₄ [tetrakis(dimethylamido)hafnium] on a layer of each inhibitor on amorphous Si₃N₄ with 4.3 NH₂ and 4.3 NH per nm²", "what_changes": "the inhibitor"}], "method": {"slab": "The slab was cut from a glass that learned NEP potentials quenched from the melt, and that r²SCAN+rVV10 relaxed to zero stress. Its lower part is held, and the cut bonds there are capped with H. The learned PET-MAD-S 1.6 annealed both the glass and the slab's top, and r²SCAN+rVV10 then chose among several forms. Learned potentials proposed the layer's packing. For this record DFT relaxed all but the 39 held atoms of the slab's 121 (Si₃₁C₈H₂₈N₅₄), in a periodic cell of 10.73 by 10.87 Å at 87° (1.16 nm²) that is 30 Å high. Those atoms and that height are the full layer's.", "dft": "Plane-wave PAW DFT, with a cutoff of 510 eV (around which the plane waves fade out), the Γ point alone, Gaussian smearing of 0.01 eV and a dipole correction. Each gas is one molecule in a box, at the same cutoff. Structures were converged on r²SCAN+rVV10's own forces, to 0.05 eV/Å, or at worst 0.1, unless a doubt says otherwise, by our optimiser, in which a learned potential only chooses the next point. Each energy is then a single point with a search for lower electronic states, magnetic ones included. The values in HSE06-D3(BJ), optB88-vdW, rev-vdW-DF2 and ωB97M-V are such single points on r²SCAN+rVV10's structures, and not those methods' own minima or saddles.", "search": "The structures were proposed by the potential PET-MAD (PET-MAD-S 1.6, learned from r²SCAN without spin), with D3(BJ) added. For binding, the whole precursor was dropped on the layer from up to 32 starts, and the lowest were briefly annealed with the layer. A reaction's own start counts as bound too, unless the potential's way in to it has a hump that would hinder it. A lower start behind such a hump is noted, or listed as a reaction if it binds by over 1.8 eV. Each search's energies count from the lowest, in DFT, of a few forms of the layer alone, among them any lower one that it had itself made. These reactions were searched, unless a note says otherwise: the sort that is fastest on the clean face and up to two others, at the roomiest places that the layer leaves, and the likeliest of a few sorts of attack on the inhibitor. For each, the precursor was lowered into the layer from up to 32 starts, held with its bonds half made, and annealed. The lowest structures were climbed to saddles, or scanned along those bonds. Where the top was low, the precursor was also drawn back out by stages, to look for a higher point on its way in. DFT then converged the best path's top and its products, but didn't follow the path between them. A saddle has a negative curvature in DFT along the reacting bonds, and may have soft unstable motions besides. Where none was reached, the top is a structure that springs held, without the springs' energy, which can lie above or below the true saddle. Where the way in has a top too, the values are for the one whose free energy at 500 K is estimated to be higher, and each rate takes whichever is higher by its own method and temperature. A second learned potential also annealed some of the best structures, and its structure is used where DFT found that clearly lower. A lower pose or path, or another reaction altogether, may exist.", "states": "All of these are r²SCAN+rVV10's, unless a key names another method. An atom's number is its place in the cell, and a bonded neighbour is any atom within about 1.3 times the sum of the covalent radii, which at a saddle can be a mere contact. Energies count from the surface before the step, with any arriving gas far away. A slab's gap and edges are those of the whole thin slab at its k-points, surface states and underside included, so they aren't the material's own. The dipole is the whole cell's, and is positive where its positive end is on top. The room above a site is the mean distance to the inhibitors' nearest heavy atom from points 1.5, 3 and 4.5 Å above it, each counted up to 6 Å. Positions are those of the precursor and the atoms that hold it, with the vacuum along +z.", "rates": "Rates are by transition-state theory, from each named method's energies on r²SCAN+rVV10's structures, with a value for each temperature. The spread is the range of the methods' logarithms. rev-vdW-DF2 and optB88-vdW are close kin, so their agreement shows little. Gases are ideal, with their translation, rigid rotation, symmetry number and spin. Calculated vibrations are r²SCAN+rVV10's harmonic ones, of the whole molecule and of the surface's light atoms that it engages. A small imaginary one counts as real, and any under 50 cm⁻¹ is raised to that. Estimated vibrations come from a rule of ours, which turns a gas's rigid motions into soft vibrations and is fitted to calculated ones, so their prefactors are only typical ones. On 919 calculated states, most of them outside that fit, it misses the free energy's thermal part by 12% on average (about 13-fold in a rate at 280 °C), and by far more with bulky ligands, so it's shifted to match a like calculated state where there is one. For a bulky precursor that is bonded or reacting on an insulator's layer, that shift instead comes from fits of ours to how tightly its structure is held, made on about 4,000 calculated states. With each face left out in turn, they miss those states' thermal part by 5% on average (about threefold in a rate at 250 °C). They're less sure in the most crowded states, and at a top that is no saddle. Every site is taken to cover 0.2 nm², to match the calculated one, to ignore its neighbours and to trap each molecule that strikes it while it's empty. Desorption follows from that by detailed balance. “At once” marks a constant over kT/h, about 10¹³ s⁻¹, where this theory fails and no spread is given. A reaction's rate is how fast an unreacted site is converted for good, if that were its only reaction. A product can fall back until its by-product leaves, or until a further step uses it up, which is assumed to take a second. Only the time that a site spends unreacted is counted, so a rate can exceed that step's. The rate includes the wait for a molecule, so it can't exceed the collisions, and methods that all reach that limit may still differ on the barrier. Tunnelling, other conformers and a weakly bound molecule's free gliding are left out, so the spread isn't the whole error. These are single steps on an ideal face, and not rates of growth."}, "known_errors": ["This method's transition states missed our check against measurements: r²SCAN+rVV10 put 18 of 19, mostly of small molecules on silicon and metals, lower against the gas than experiments do, and was off by 0.38 eV on average (76% of their mean size, or 3.7 decades in a rate at 250 °C), and rev-vdW-DF2 by 0.30 eV (59%). A second check judged r²SCAN+rVV10's mean errors by pass marks that we fixed beforehand. Its measurements are mostly of small molecules, and its desorptions mostly of weakly bound ones, near 200 K. The 55 free-energy barriers to desorption from metals were 22% off, mostly too high, which passes, but is no better than guessing one value for all (rev-vdW-DF2 was 30% off, mostly too low, and misses). Without Au and Ag r²SCAN+rVV10's error is 32%, which would miss. The 31 on bare oxides and graphite were 18% off, which passes (rev-vdW-DF2 was 29% off, and misses). The 20 prefactors of desorption were 1.5 decades off, mostly too high, which only just passes, but is no better than guessing one value for all. The 16 free-energy barriers to a first reaction on metals were 26% off, mostly too low, which misses (rev-vdW-DF2 was 26% off, mostly too low, and misses). The 14 free-energy barriers to a layer's decomposition on metals were 51% off, mostly too high, which misses, and is no better than guessing one value for all (rev-vdW-DF2 was 50% off, and misses). The worst was four times too high, in a perfect layer that left its fragments no free site, and 3 more layers gave no value. The 10 chances that a precursor reacts at a collision were 4.2 decades off, too high in 8, which misses, and is no better than guessing one value for all (rev-vdW-DF2 was 4.0 decades off, too high in 8, and misses). About half of those references are our estimates from the dose that saturates a face, whereas the calculation is for its best site. The 12 chances that H₂ or CH₄ reacts at a collision with a metal were 1.6 decades off, too high in 12, which passes (rev-vdW-DF2 was 1.0 decades off, too high in 10, and passes). The 43 full layers' densities were 27% off, which misses. On metals the outcome was right for 42 of 43 molecules that react on heating, and 18 of 27 that leave whole, which misses. Another 5 of its slowest cases hadn't ended. No rate was checked for a precursor of Mo, Ru or Hf, on a native oxide, or for any precursor on a layer.", "The layer is one packing in a small periodic cell, on an ideal slab, and a missing molecule repeats in every cell. A real layer has a range of gaps, and boundaries and dirt, and can spread aside to make room. A co-reactant can also change it, as by hydrolysing a silane's remaining ligands. So these numbers don't say whether a real film grows. No barrier in a layer has been checked against a measurement.", "Forty cases on layers were searched again, from another seed and with twice the effort. In r²SCAN+rVV10, 76 bound states moved by 0.06 eV on average (5% of the binding), and three were lower by 0.2 to 0.9 eV. 126 reactions' tops moved by 0.15 eV (13% of their mean distance from the gas's level): 12 were lower by 0.2 to 1.3 eV, and 14 higher by 0.2 to 1.0. So the fastest rate at 250 °C moved over a hundredfold on 17 of 75 faces. Both searches share their potentials and their rules for sites, and can miss the same path.", "Outside the rates, energies are electronic ones, extrapolated to no smearing, with no zero-point, thermal or entropy terms and no spin–orbit coupling. They hold for this slab and coverage, and the slab's size wasn't varied for this case.", "These are calculated steps on ideal slabs, and no forecast of whether or where a film grows, even where the methods agree. A rule that we built on such steps called 22 of 50 published cases of selective deposition rightly (44%), where always saying “no selectivity” gets 25.", "The Si₃N₄ slab isn't in its lowest form. The values here count from the slab as it was prepared, unless they say otherwise."], "doubts": ["This is one patch of 1.2 nm² of one glass, whose sites differ from each other and from other patches'. Its top has tetrahedra that share an edge, which may be unusually reactive."], "on_the_full_layer": {"the_layer_alone": {"room_above_the_roomiest_site_Å": 3.4, "gap_eV": {"r²SCAN+rVV10": 4.05, "HSE06-D3(BJ)": 4.98}, "band_edges_from_the_vacuum_eV": {"r²SCAN+rVV10": {"highest_filled": -6.67, "lowest_empty": -2.62}, "HSE06-D3(BJ)": {"highest_filled": -7.32, "lowest_empty": -2.34}}, "dipole_e_Å": -0.9}, "binding": {"value": {"quantity": "adsorption energy of the whole precursor, which is negative where it binds", "eV": {"r²SCAN+rVV10": -1.17, "HSE06-D3(BJ)": -1.12, "optB88-vdW": -1.35, "rev-vdW-DF2": -1.01, "ωB97M-V": -1.28}, "agreement": "The slab's 5 methods with dispersion agree on the sign, and span 0.34 eV, or 29% of r²SCAN+rVV10's value."}, "held_by": "bonding of its Hf to an inhibitor's N", "shortest_distances_Å": {"its Hf to an inhibitor's N": 2.46}, "height_of_its_Hf_above_the_undisturbed_layer's_highest_heavy_atom_Å": 1.9, "bader_charge_of_the_bound_molecule_e": 0.01}, "reactions": [{"sort": "exchange of its NMe₂ with the face's N–H", "equation": "N–H* + Hf(NMe₂)₄ → N–Hf(NMe₂)₃* + HNMe₂"}, {"sort": "an attack at the N that anchors the inhibitor, with a ligand going to the face's Si", "equation": "[C₂H₂N₃]* + Hf(NMe₂)₄ → NMe₂* + [C₂H₂N₃]Hf(NMe₂)₃", "outcome": "DFT converged a saddle, which in the learned potential leads from the whole precursor to the products. On the way in between the inhibitors, the potential found no hump that lay above both its own top of the reaction and a level 1.1 eV under the gas.", "values": [{"quantity": "energy of the saddle, from the layer and the gas apart", "eV": {"r²SCAN+rVV10": 0.57, "HSE06-D3(BJ)": 0.72, "optB88-vdW": 0.44, "rev-vdW-DF2": 0.81, "ωB97M-V": 0.26}, "agreement": "The slab's 5 methods with dispersion agree on the sign, and span 0.55 eV, or 96% of r²SCAN+rVV10's value."}, {"quantity": "barrier, from the bound precursor to the saddle", "eV": {"r²SCAN+rVV10": 1.74, "HSE06-D3(BJ)": 1.84, "optB88-vdW": 1.78, "rev-vdW-DF2": 1.82, "ωB97M-V": 1.54}, "agreement": "The slab's 5 methods with dispersion span 0.30 eV, or 17% of r²SCAN+rVV10's value."}, {"quantity": "reaction energy with all the products on the surface, from the layer and the gas apart", "eV": {"r²SCAN+rVV10": -1.88, "HSE06-D3(BJ)": -1.85, "optB88-vdW": -2.03, "rev-vdW-DF2": -1.69, "ωB97M-V": -2.04}, "agreement": "The slab's 5 methods with dispersion agree on the sign, and span 0.35 eV, or 19% of r²SCAN+rVV10's value."}, {"quantity": "reaction energy with its last product in the gas, from the layer and the gas apart", "eV": {"r²SCAN+rVV10": -0.93, "HSE06-D3(BJ)": -0.87, "optB88-vdW": -0.86, "rev-vdW-DF2": -0.86, "ωB97M-V": -0.96}, "agreement": "The slab's 5 methods with dispersion agree on the sign, and span 0.10 eV, or 11% of r²SCAN+rVV10's value."}], "states": [{"state": "the reaction's top", "energy_eV": 0.57, "lengths_Å": {"Hf122–N111": 2.58, "N124–Si71": 1.89, "Hf122–N124": 2.43, "N111–Si71": 2.35}, "height_of_its_Hf_above_the_undisturbed_layer's_highest_heavy_atom_Å": 0.3, "bonded_neighbours_Å": {"Si71": "N70 1.76, N66 1.85, N124 1.89, N58 1.95, N111 2.35", "N111": "C110 1.34, N112 1.40, Si71 2.35, Hf122 2.58", "Hf122": "N151 2.02, N142 2.03, N133 2.05, N112 2.31, N124 2.43, N111 2.58", "N124": "C123 1.47, C125 1.48, Si71 1.89, Hf122 2.43"}, "bader_charges_e": {"Si71": 3.06, "N111": -0.94, "Hf122": 2.45, "N124": -1.43}, "gap_eV": {"r²SCAN+rVV10": 2.49, "HSE06-D3(BJ)": 3.38}, "dipole_e_Å": -0.28}, {"state": "the products on the surface", "energy_eV": -1.88, "lengths_Å": {"Hf122–N111": 2.22, "N124–Si71": 1.7, "Hf122–N124": 5.05, "N111–Si71": 5.73}, "height_of_its_Hf_above_the_undisturbed_layer's_highest_heavy_atom_Å": 2.1, "bonded_neighbours_Å": {"Si71": "N124 1.70, N66 1.75, N70 1.80, N58 1.81", "N111": "C110 1.33, N112 1.38, Hf122 2.22", "Hf122": "N133 2.01, N142 2.02, N151 2.03, N111 2.22, N112 2.26", "N124": "C125 1.45, C123 1.46, Si71 1.70"}, "bader_charges_e": {"Si71": 3.17, "N111": -0.93, "Hf122": 2.43, "N124": -1.56}, "gap_eV": {"r²SCAN+rVV10": 3.28, "HSE06-D3(BJ)": 4.16}, "dipole_e_Å": -0.26}, {"state": "the surface without what leaves", "energy_eV": -0.93, "lengths_Å": {"N124–Si71": 1.7}, "bonded_neighbours_Å": {"Si71": "N124 1.70, N66 1.75, N70 1.80, N58 1.81", "N124": "C125 1.46, C123 1.46, Si71 1.70"}, "bader_charges_e": {"Si71": 3.17, "N124": -1.54}, "gap_eV": {"r²SCAN+rVV10": 3.79, "HSE06-D3(BJ)": 4.73}, "dipole_e_Å": -0.51}]}], "not_searched": ["The clean face's reaction Hf(NMe₂)₄ → HfC₈H₂₄N₄*, with new covalent bonds, with further changes of bonds wasn't searched here."], "rates": {"celsius": [150, 250, 350], "gas_pressure_Pa": 10, "log10_collisions_with_a_site_per_second": [4.1, 4.1, 4.0], "the_whole_molecule": {"vibrations": "estimated", "entropy_of_adsorption_J_per_mol_K_at_250_C_and_1_bar": -233, "desorption": {"log10_prefactor_per_second_at_250_C": 20.0, "arrhenius_activation_energy_eV_at_250_C": {"r²SCAN+rVV10": 1.07, "rev-vdW-DF2": 0.91, "optB88-vdW": 1.24, "HSE06-D3(BJ)": 1.01, "ωB97M-V": 1.18}, "log10_rate_constant_per_second": {"r²SCAN+rVV10": [7.3, 9.7, 11.4], "rev-vdW-DF2": [9.2, 11.3, 12.7], "optB88-vdW": [5.2, 8.0, 10.0], "HSE06-D3(BJ)": [7.9, 10.3, 11.8], "ωB97M-V": [6.0, 8.7, 10.5], "spread": [4.0, 3.3, 2.7]}}, "log10_share_of_sites_taken_if_it_did_not_react": {"r²SCAN+rVV10": [-3.1, -5.6, -7.3], "rev-vdW-DF2": [-5.1, -7.2, -8.6], "optB88-vdW": [-1.1, -4.0, -5.9], "HSE06-D3(BJ)": [-3.8, -6.2, -7.8], "ωB97M-V": [-1.9, -4.6, -6.5], "spread": [4.0, 3.2, 2.7]}}, "reactions": [{"equation": "N–H* + Hf(NMe₂)₄ → N–Hf(NMe₂)₃* + HNMe₂"}, {"equation": "[C₂H₂N₃]* + Hf(NMe₂)₄ → NMe₂* + [C₂H₂N₃]Hf(NMe₂)₃, where the inhibitor's group is in square brackets", "vibrations": "estimated", "over_its_transition_state_from_the_bound_molecule": {"log10_prefactor_per_second_at_250_C": 9.1, "log10_rate_constant_per_second": {"r²SCAN+rVV10": [-12.2, -8.1, -5.3], "rev-vdW-DF2": [-13.1, -8.9, -6.0], "optB88-vdW": [-12.7, -8.6, -5.7], "HSE06-D3(BJ)": [-13.4, -9.1, -6.2], "ωB97M-V": [-9.8, -6.2, -3.8], "spread": [3.6, 2.9, 2.4]}}, "log10_rate_per_site_per_second_if_it_were_the_only_reaction": {"r²SCAN+rVV10": [-15.3, -13.8, -12.7], "rev-vdW-DF2": [-18.2, -16.1, -14.6], "optB88-vdW": [-13.8, -12.5, -11.6], "HSE06-D3(BJ)": [-17.2, -15.3, -13.9], "ωB97M-V": [-11.7, -10.8, -10.2], "spread": [6.5, 5.3, 4.4]}}]}}, "on_the_layer_with_one_molecule_missing": {"the_layer_alone": {"room_above_the_roomiest_site_Å": 4.1, "gap_eV": {"r²SCAN+rVV10": 4.09, "HSE06-D3(BJ)": 5.11}, "band_edges_from_the_vacuum_eV": {"r²SCAN+rVV10": {"highest_filled": -6.29, "lowest_empty": -2.19}, "HSE06-D3(BJ)": {"highest_filled": -6.93, "lowest_empty": -1.82}}, "dipole_e_Å": -0.65}, "binding": {"value": {"quantity": "adsorption energy of the whole precursor, which is negative where it binds", "eV": {"r²SCAN+rVV10": -1.36, "HSE06-D3(BJ)": -1.17, "optB88-vdW": -1.45, "rev-vdW-DF2": -1.06, "ωB97M-V": -1.58}, "agreement": "The slab's 5 methods with dispersion agree on the sign, and span 0.52 eV, or 38% of r²SCAN+rVV10's value."}, "held_by": "bonding of its Hf to an inhibitor's N", "shortest_distances_Å": {"its Hf to an inhibitor's N": 2.46}, "height_of_its_Hf_above_the_undisturbed_layer's_highest_heavy_atom_Å": 0.6, "bader_charge_of_the_bound_molecule_e": -0.03}, "reactions": [{"sort": "exchange of its NMe₂ with the face's N–H", "equation": "N–H* + Hf(NMe₂)₄ → N–Hf(NMe₂)₃* + HNMe₂"}, {"sort": "an attack at the N that anchors the inhibitor, with a ligand going to the face's Si", "equation": "[C₂H₂N₃]* + Hf(NMe₂)₄ → NMe₂* + [C₂H₂N₃]Hf(NMe₂)₃", "outcome": "DFT converged a saddle, which in the learned potential leads from the whole precursor to the products. On the way in between the inhibitors, the potential found no hump that lay above both its own top of the reaction and a level 1.1 eV under the gas.", "values": [{"quantity": "energy of the saddle, from the layer and the gas apart", "eV": {"r²SCAN+rVV10": 0.61, "HSE06-D3(BJ)": 0.75, "optB88-vdW": 0.49, "rev-vdW-DF2": 0.84, "ωB97M-V": 0.36}, "agreement": "The slab's 5 methods with dispersion agree on the sign, and span 0.48 eV, or 79% of r²SCAN+rVV10's value."}, {"quantity": "barrier, from the bound precursor to the saddle", "eV": {"r²SCAN+rVV10": 1.97, "HSE06-D3(BJ)": 1.92, "optB88-vdW": 1.94, "rev-vdW-DF2": 1.91, "ωB97M-V": 1.94}, "agreement": "The slab's 5 methods with dispersion span 0.06 eV, or 3% of r²SCAN+rVV10's value."}, {"quantity": "reaction energy with all the products on the surface, from the layer and the gas apart", "eV": {"r²SCAN+rVV10": -1.6, "HSE06-D3(BJ)": -1.6, "optB88-vdW": -1.75, "rev-vdW-DF2": -1.43, "ωB97M-V": -1.75}, "agreement": "The slab's 5 methods with dispersion agree on the sign, and span 0.32 eV, or 20% of r²SCAN+rVV10's value."}, {"quantity": "reaction energy with its last product in the gas, from the layer and the gas apart", "eV": {"r²SCAN+rVV10": -0.81, "HSE06-D3(BJ)": -0.75, "optB88-vdW": -0.75, "rev-vdW-DF2": -0.75, "ωB97M-V": -0.83}, "agreement": "The slab's 5 methods with dispersion agree on the sign, and span 0.08 eV, or 10% of r²SCAN+rVV10's value."}], "states": [{"state": "the reaction's top", "energy_eV": 0.61, "lengths_Å": {"Hf118–N114": 2.55, "N120–Si71": 1.92, "Hf118–N120": 2.41, "N114–Si71": 2.35}, "height_of_its_Hf_above_the_undisturbed_layer's_highest_heavy_atom_Å": 0.3, "bonded_neighbours_Å": {"Si71": "N70 1.77, N66 1.84, N120 1.92, N58 1.95, N114 2.35", "N114": "C113 1.34, N115 1.40, Si71 2.35, Hf118 2.55", "Hf118": "N138 2.02, N129 2.05, N147 2.05, N115 2.30, N120 2.41, N114 2.55", "N120": "C119 1.48, C121 1.48, Si71 1.92, Hf118 2.41"}, "bader_charges_e": {"Si71": 3.04, "N114": -0.94, "Hf118": 2.46, "N120": -1.4}, "gap_eV": {"r²SCAN+rVV10": 2.47, "HSE06-D3(BJ)": 3.38}, "dipole_e_Å": -0.08}, {"state": "the products on the surface", "energy_eV": -1.6, "lengths_Å": {"Hf118–N114": 2.27, "N120–Si71": 1.71, "Hf118–N120": 5.76, "N114–Si71": 5.78}, "height_of_its_Hf_above_the_undisturbed_layer's_highest_heavy_atom_Å": 1.9, "bonded_neighbours_Å": {"Si71": "N120 1.71, N66 1.75, N70 1.79, N58 1.80", "N114": "C113 1.33, N115 1.38, Hf118 2.27", "Hf118": "N147 2.01, N129 2.02, N138 2.03, N115 2.23, N114 2.27", "N120": "C121 1.45, C119 1.46, Si71 1.71"}, "bader_charges_e": {"Si71": 3.17, "N114": -0.92, "Hf118": 2.43, "N120": -1.54}, "gap_eV": {"r²SCAN+rVV10": 3.42, "HSE06-D3(BJ)": 4.44}, "dipole_e_Å": -0.18}, {"state": "the surface without what leaves", "energy_eV": -0.81, "lengths_Å": {"N120–Si71": 1.71}, "bonded_neighbours_Å": {"Si71": "N120 1.71, N66 1.75, N70 1.80, N58 1.80", "N120": "C119 1.46, C121 1.46, Si71 1.71"}, "bader_charges_e": {"Si71": 3.17, "N120": -1.53}, "gap_eV": {"r²SCAN+rVV10": 3.81, "HSE06-D3(BJ)": 4.9}, "dipole_e_Å": -0.18}]}], "not_searched": ["The clean face's reaction Hf(NMe₂)₄ → HfC₈H₂₄N₄*, with new covalent bonds, with further changes of bonds wasn't searched here."], "rates": {"celsius": [150, 250, 350], "gas_pressure_Pa": 10, "log10_collisions_with_a_site_per_second": [4.1, 4.1, 4.0], "the_whole_molecule": {"vibrations": "estimated", "entropy_of_adsorption_J_per_mol_K_at_250_C_and_1_bar": -278, "desorption": {"log10_prefactor_per_second_at_250_C": 22.4, "arrhenius_activation_energy_eV_at_250_C": {"r²SCAN+rVV10": 1.26, "optB88-vdW": 1.36, "HSE06-D3(BJ)": 1.08, "ωB97M-V": 1.49}, "log10_rate_constant_per_second": {"r²SCAN+rVV10": [7.3, 10.2, 12.1], "rev-vdW-DF2": [10.8, "at once", "at once"], "optB88-vdW": [6.2, 9.3, 11.4], "HSE06-D3(BJ)": [9.5, 12.0, "at once"], "ωB97M-V": [4.6, 8.1, 10.3], "spread": [6.2, null, null]}}, "log10_share_of_sites_taken_if_it_did_not_react": {"r²SCAN+rVV10": [-3.2, -6.1, -8.1], "rev-vdW-DF2": [-6.7, -9.0, -10.5], "optB88-vdW": [-2.0, -5.2, -7.3], "HSE06-D3(BJ)": [-5.4, -7.9, -9.6], "ωB97M-V": [-0.6, -4.0, -6.3], "spread": [6.1, 5.0, 4.2]}}, "reactions": [{"equation": "N–H* + Hf(NMe₂)₄ → N–Hf(NMe₂)₃* + HNMe₂"}, {"equation": "[C₂H₂N₃]* + Hf(NMe₂)₄ → NMe₂* + [C₂H₂N₃]Hf(NMe₂)₃, where the inhibitor's group is in square brackets", "vibrations": "estimated", "over_its_transition_state_from_the_bound_molecule": {"log10_prefactor_per_second_at_250_C": 11.4, "log10_rate_constant_per_second": {"r²SCAN+rVV10": [-12.8, -8.2, -5.1], "rev-vdW-DF2": [-12.0, -7.6, -4.5], "optB88-vdW": [-12.5, -7.9, -4.8], "HSE06-D3(BJ)": [-12.3, -7.8, -4.7], "ωB97M-V": [-12.4, -7.9, -4.8], "spread": [0.8, 0.6, 0.6]}}, "log10_rate_per_site_per_second_if_it_were_the_only_reaction": {"r²SCAN+rVV10": [-16.0, -14.3, -13.1], "rev-vdW-DF2": [-18.7, -16.5, -15.0], "optB88-vdW": [-14.5, -13.1, -12.1], "HSE06-D3(BJ)": [-17.6, -15.7, -14.3], "ωB97M-V": [-13.0, -11.8, -11.1], "spread": [5.7, 4.7, 3.9]}}]}}, "run_times": ["annealing of the layer with the learned potential PET-MAD and D3(BJ), 2 runs (117 to 121 atoms): 341 to 398 s each on 16 vCPUs (AMD EPYC).", "search for the precursor's poses on the layer with the learned potential PET-MAD and D3(BJ), 2 runs (154 to 158 atoms): 909 to 1,354 s each on 16 vCPUs (AMD EPYC, Intel Xeon).", "search for the precursor's reaction in the layer with the learned potential PET-MAD and D3(BJ), 4 runs (154 to 158 atoms): 2,828 to 5,720 s each on 16 vCPUs (AMD EPYC).", "r²SCAN+rVV10 relaxation of a molecule in the DFT code, with the learned potential PET-MAD choosing the steps, 3 runs (35 to 37 atoms): 92 to 314 s each on 16 vCPUs (AMD EPYC, Intel Xeon).", "r²SCAN+rVV10 single point of a molecule in the DFT code, with a search for lower electronic states, 3 runs (35 to 37 atoms): 47 to 141 s each on 16 vCPUs (AMD EPYC, Intel Xeon).", "r²SCAN+rVV10 relaxation, with the learned potential PET-MAD choosing the steps, 15 runs (117 to 158 atoms): 17 to 152 s each on 16 vCPUs (AMD EPYC, Intel Xeon).", "anneals by molecular dynamics, and relaxations with a learned potential, and not DFT, 6 runs (154 to 158 atoms): 156 to 190 s each on one shared H100.", "r²SCAN+rVV10 single point, with a search for lower electronic states, 17 runs (117 to 158 atoms): 46 to 335 s each on 16 vCPUs (AMD EPYC, Intel Xeon).", "r²SCAN+rVV10 search for a saddle in the DFT code, with the learned potential PET-MAD choosing the steps, 5 runs (154 to 158 atoms): 90 to 871 s each on 16 vCPUs (AMD EPYC, Intel Xeon).", "r²SCAN+rVV10 relaxation of a molecule in the DFT code, with the learned potential PET-MAD choosing the steps (10 atoms): 28 s on 8 vCPUs (AMD EPYC).", "r²SCAN+rVV10 single point of a molecule in the DFT code, with a search for lower electronic states (10 atoms): 24 s on 8 vCPUs (AMD EPYC).", "search for a free molecule's chelates with the learned potential PET-MAD and D3(BJ), 4 runs (35 atoms): 158 to 176 s each on 8 vCPUs (AMD EPYC).", "rev-vdW-DF2 single point, with a search for lower electronic states, 3 runs (117 to 121 atoms): 43 to 184 s each on 16 vCPUs (Intel Xeon).", "optB88-vdW single point, with a search for lower electronic states, 3 runs (117 to 121 atoms): 32 to 57 s each on 16 vCPUs (AMD EPYC, Intel Xeon).", "HSE06-D3(BJ) single point, with a search for lower electronic states, 3 runs (117 to 121 atoms): 122 to 419 s each on 16 vCPUs (AMD EPYC, Intel Xeon).", "ωB97M-V single point, with a search for lower electronic states, 3 runs (117 to 121 atoms): 511 to 802 s each on 16 vCPUs (AMD EPYC, Intel Xeon).", "rev-vdW-DF2 single point of a molecule in the DFT code, with a search for lower electronic states, 3 runs (35 to 37 atoms): 23 to 56 s each on 16 vCPUs (AMD EPYC, Intel Xeon).", "optB88-vdW single point of a molecule in the DFT code, with a search for lower electronic states, 3 runs (35 to 37 atoms): 24 to 112 s each on 16 vCPUs (AMD EPYC, Intel Xeon).", "HSE06-D3(BJ) single point of a molecule in the DFT code, with a search for lower electronic states (37 atoms): 11 s on one H200.", "ωB97M-V single point of a molecule in the DFT code, with a search for lower electronic states (37 atoms): 20 s on one H200.", "rev-vdW-DF2 single point of a molecule in the DFT code, with a search for lower electronic states (10 atoms): 25 s on 8 vCPUs (Intel Xeon).", "optB88-vdW single point of a molecule in the DFT code, with a search for lower electronic states (10 atoms): 25 s on 8 vCPUs (Intel Xeon).", "HSE06-D3(BJ) single point of a molecule in the DFT code, with a search for lower electronic states (10 atoms): 35 s on 8 vCPUs (AMD EPYC).", "ωB97M-V single point of a molecule in the DFT code, with a search for lower electronic states (10 atoms): 65 s on 8 vCPUs (AMD EPYC).", "HSE06-D3(BJ) single point of a molecule in the DFT code, with a search for lower electronic states, 2 runs (35 atoms): 241 to 302 s each on 16 vCPUs (Intel Xeon).", "ωB97M-V single point of a molecule in the DFT code, with a search for lower electronic states, 2 runs (35 atoms): 308 to 480 s each on 16 vCPUs (Intel Xeon).", "rev-vdW-DF2 single points on 7 structures in the DFT code, with a search for lower electronic states, 2 runs (154 to 158 atoms): 472 to 1,135 s each on 16 vCPUs (Intel Xeon).", "optB88-vdW single points on 7 structures in the DFT code, with a search for lower electronic states, 2 runs (154 to 158 atoms): 414 to 783 s each on 16 vCPUs (Intel Xeon).", "HSE06-D3(BJ) single points on 7 structures in the DFT code, with a search for lower electronic states, 2 runs (154 to 158 atoms): 1,282 to 1,557 s each on 16 vCPUs (AMD EPYC, Intel Xeon).", "ωB97M-V single points on 7 structures in the DFT code, with a search for lower electronic states, 2 runs (154 to 158 atoms): 7,335 to 12,926 s each on 16 vCPUs (AMD EPYC, Intel Xeon).", "r²SCAN+rVV10 force constants by finite differences in the DFT code, 5 runs (37 to 154 atoms): 529 to 2,044 s each on 16 vCPUs (AMD EPYC, Intel Xeon)."]}